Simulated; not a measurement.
{"formula": "CrHf3S6", "space_group": "R-3", "property": "Bader charges", "method": {"name": "r²SCAN, with Bader's analysis of the density", "program": "our DFT code", "known_error": "In our tests on over 100 crystals, our DFT code's and VASP's mean charges of an element differed by 0.01 e in the median, and by about 0.3 e at most, in perchlorates, where our DFT code's match a calculation with all the electrons."}, "notes": ["A Bader charge is not an oxidation state: in a salt it's usually smaller, and in an alloy it also counts how the atoms share the space.", "Our own script averages the atoms' charges, and gives any maximum of the density on a bond between two like atoms of a non-metal or metalloid to those atoms.", "Electrons between the atoms, as in an electride, count as an atom's unless the density has a maximum there.", "The values leave out spin–orbit coupling.", "The remaining notes are on the crystal's structure and ground state.", "Without a U, r²SCAN can turn an insulating sulfide or selenide with moments into a metal, as r²SCAN did GaV₄S₈ in our tests, though most such metals had no gap in HSE06 either.", "r²SCAN can give a metal moments that are too large, or that the real one lacks, and can choose the wrong order.", "r²SCAN puts the magnetic metals Cr, Fe and Co too low in energy beside many of their compounds, so this crystal's energy above the hull may be too high."], "values": {"mean_charges_e": {"Cr": 1.18, "Hf": 2.08, "S": -1.23}, "mean_basin_volumes_Å3": {"Cr": 11.5, "Hf": 12.5, "S": 25.6}}, "structure": {"cell": {"a": 6.2, "c": 18.274}, "sites": [["Cr", "3a", 0, 0, 0], ["Hf", "3b", 0, 0, 0.5], ["Hf", "6c", 0, 0, 0.1727], ["S", "18f", 0.0044, 0.3286, 0.0843]], "relaxed_in": "r²SCAN", "starting_structure": "a calculated one from the Alexandria database"}, "ground_state": {"method": "r²SCAN", "program": "our DFT code", "energy_above_hull_meV_per_atom": 6, "magnetic_order": "antiferromagnetic"}, "run_times": {"this_property": ["Our DFT code, r²SCAN single point with Bader charges (20 atoms, 256 k-points, spin-polarised): 52 s on 16 vCPUs (AMD EPYC)."]}}